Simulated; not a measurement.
{"formula": "La2Au2Sn", "space_group": "P4/mbm", "property": "Bader charges", "method": {"name": "r²SCAN, with Bader's analysis of the density", "program": "our DFT code", "known_error": "In our tests on over 100 crystals, our DFT code's and VASP's mean charges of an element differed by 0.01 e in the median, and by about 0.3 e at most, in perchlorates, where our DFT code's match a calculation with all the electrons."}, "notes": ["A Bader charge is not an oxidation state: in a salt it's usually smaller, and in an alloy it also counts how the atoms share the space.", "Our own script averages the atoms' charges, and gives any maximum of the density on a bond between two like atoms of a non-metal or metalloid to those atoms.", "Electrons between the atoms, as in an electride, count as an atom's unless the density has a maximum there.", "The values leave out spin–orbit coupling."], "values": {"mean_charges_e": {"La": 1.55, "Au": -1.26, "Sn": -0.6}, "mean_basin_volumes_Å3": {"La": 22.4, "Au": 28.0, "Sn": 32.9}}, "structure": {"cell": {"a": 8.141, "c": 4.031}, "sites": [["La", "4g", 0.1757, 0.6757, 0], ["Au", "4h", 0.3758, 0.8758, 0.5], ["Sn", "2b", 0, 0, 0.5]], "relaxed_in": "r²SCAN", "starting_structure": "a calculated one from the Open Quantum Materials Database"}, "ground_state": {"method": "r²SCAN", "program": "our DFT code", "energy_above_hull_meV_per_atom": 8, "magnetic_order": "none"}, "run_times": {"this_property": ["Our DFT code, r²SCAN single point with Bader charges (10 atoms, 350 k-points): 37 s on 4 vCPUs (AMD EPYC)."]}}